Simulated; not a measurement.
{"formula": "Ba2Zn3Al4Ge", "space_group": "P-4m2", "property": "plasma frequency and Fermi velocity", "method": {"name": "r²SCAN", "program": "The DFT code and BoltzTraP2 26.3.1", "known_error": "In our tests on 28 metals, its plasma frequencies missed the measured ones by 13% in the median and were mostly too high, most of all in the magnets Fe and FeSn, at 1.7 and 2.6 times the measured."}, "notes": ["BoltzTraP2 interpolated the bands from 594 irreducible k-points. The sums over the Fermi surface are at 300 K, without spin–orbit coupling. The plasma frequency is Drude's, unscreened. All electrons are taken to have one mean free path λ, which isn't calculated. Correlations that make electrons heavier are left out."], "structure": {"cell": {"a": 4.488, "c": 11.119}, "sites": [["Ba", "2g", 0, 0.5, 0.2448], ["Zn", "1a", 0, 0, 0], ["Zn", "2g", 0, 0.5, 0.6314], ["Al", "1c", 0.5, 0.5, 0.5], ["Al", "1d", 0, 0, 0.5], ["Al", "2g", 0, 0.5, 0.8729], ["Ge", "1b", 0.5, 0.5, 0]], "relaxed_in": "r²SCAN", "starting_structure": "a calculated one from the Alexandria database"}, "values": {"plasma_frequency_eV": 3.7, "rms_fermi_velocity_1e5_m_per_s": 6.15, "resistivity_times_mean_free_path_1e-16_ohm_m2": 24.1, "lowest_plasma_frequency_eV": 2.5, "highest_plasma_frequency_eV": 4.17, "resistivity_times_mean_free_path_along_best_axis_1e-16_ohm_m2": 19.6, "resistivity_times_mean_free_path_along_worst_axis_1e-16_ohm_m2": 45.3}, "ground_state": {"method": "r²SCAN", "program": "dft", "energy_above_hull_meV_per_atom": 49, "magnetic_order": "none"}, "notes_on_the_results": {"notes": ["The plasma frequency is 4.17 eV in the ab plane and 2.50 along c, with a root mean square of 3.70. On their own k-mesh, these sums have 0.31 states per eV and atom at the Fermi level.", "The resistivity times λ is 19.6 × 10⁻¹⁶ Ω m² in the ab plane and 45.3 along c, with a harmonic mean of 24.1."]}, "run_times": {"this_property": ["r²SCAN single point with band energies (10 atoms, 196 k-points, bands at 50 k-points): 22 s on 4 vCPUs (AMD EPYC).", "r²SCAN single point with band energies, 6 runs (10 atoms, 196 k-points): from 11 s (bands at 105 k-points) to 21 s (bands at 594 k-points) on 16 vCPUs (AMD EPYC), summing to 97 s.", "BoltzTraP2, band interpolation and Boltzmann transport, 4 runs (10 atoms, 5 bands): from 2 s (50 irreducible k-points) to 6 s (594 irreducible k-points) on 4 vCPUs (AMD EPYC), summing to 18 s.", "Together these used 29 vCPU-minutes."]}}